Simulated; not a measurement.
{"formula": "BaZn2O3", "space_group": "Immm", "property": "point defect", "of": {"defect": "Al on Zn's site"}, "method": {"name": "DD-RSH-CAM supercell at one k-point, with the atoms held where r²SCAN left them after a search in PBEsol, and corrected for its size", "program": "VASP 6.6.1, with our DFT code for the band gap and the permittivities, and pydefect 0.10.1 for the correction", "known_error": "Seventeen donors' levels were 0.19 eV from measured ones on average, but the six deeper than 0.1 eV were 0.4 off and the worst 1.7."}, "notes": ["Charges from +1 to −1 were calculated, in a supercell of 54 atoms whose images lie 9.9 Å apart. There, at one mean-value k-point, away from Γ, VASP relaxed ten defect structures with PBEsol, and then, with r²SCAN, the best at each charge that the defect held. A relaxation stops, often at its first step in the second functional, once it is predicted to gain under 4 meV more in the first or 8 meV in the second, and that gain is counted. One that runs out of steps may have up to 50 meV left. The size correction (after Kumagai and Oba) uses a static permittivity of 16 to 39 by axis.", "Only the nearest neighbours are listed, so longer bonds may be left out.", "The remaining notes are on the crystal's structure and ground state.", "The gap of an oxide of Zn, Cd, In or tetravalent Sn in r²SCAN is often half the real one."], "caution": "Some of these results are doubtful; see the notes after them.", "structure": {"cell": {"a": 3.531, "b": 4.31, "c": 10.47}, "sites": [["Ba", "2a", 0, 0, 0], ["Zn", "4i", 0, 0, 0.3111], ["O", "2c", 0.5, 0.5, 0], ["O", "4j", 0.5, 0, 0.2146]], "relaxed_in": "r²SCAN", "starting_structure": "a calculated one from the Alexandria database"}, "values": {"host_band_gap_eV": 4.41, "stable_charges": [1, 0], "transition_levels": [{"charges": "+1/0", "above_valence_band_eV": 4.41, "below_conduction_band_eV": 0.0, "kind": "shallow donor"}]}, "ground_state": {"method": "r²SCAN", "program": "our DFT code", "energy_above_hull_meV_per_atom": 23, "magnetic_order": "none"}, "notes_on_the_results": {"notes": ["VASP then ran DD-RSH-CAM on two of the defect's structures and on the perfect cell, with the atoms held. Those are the states that were stable in r²SCAN or might become so, and the hybrid hasn't tested any other charge. The valence-band top is the perfect cell's highest level, moved by r²SCAN's step from its k-point to the true top, and the gap of 4.4 eV is DD-RSH-CAM's by our DFT code. DD-RSH-CAM's share of exact exchange falls from 100% at short range to 23% at long range, which is the inverse of the crystal's electronic permittivity, and is half way between at 0.3 Å.", "As the Fermi level rises through the gap, the defect's charge goes from +1 to 0. (+1/0) is shallow: no deeper state of its electron was found, and a hydrogen-like model with a calculated band mass of 0.32 free-electron masses binds it by under 0.01 eV. No negative state was found to be stable in the gap.", "Counting from the valence-band top, the study from r²SCAN's energies, in HSE06's gap of 3.2 eV, has (+1/0) shallow, under 0.01 eV from the conduction-band bottom by a hydrogen-like model.", "At a charge of +1, it has 5 O at 1.83 to 1.96 Å, where Zn had 5 O at 1.98 to 2.17 Å.", "In DD-RSH-CAM some of the charge is in a band at a charge of 0, so that state is left out.", "At a charge of −1 the extra electrons spread widely from each of the search's usual starting structures that settled in PBEsol, whose conduction band lies too low. So four distorted starting structures were relaxed again at a k-point where that band lies 0.47 eV higher. None gave a settled structure with those electrons localised in the gap. A DX centre isn't ruled out.", "These further numbers aren't settled. A state at a charge of 0 isn't counted, since some of the charge is in a band. If it is counted, then by DD-RSH-CAM's own states, at +1 and 0, (+1/0) lies 0.21 eV inside the conduction band. The energy of so spread an electron depends on the cell. At its one k-point, the perfect crystal's lowest empty level lies 0.77 eV above the conduction-band bottom, and the electron gains up to 0.46 eV by exchange with itself.", "A shallow level's depth isn't the hybrid's own, since the model takes its mass and permittivity from the study in r²SCAN. In our tests on nine oxides of Zn, Cd or main-group metals, DD-RSH-CAM's gap was always wider than the measured one, by 0.7 eV on average. So this gap may be too wide, and levels may lie nearer one edge or both than is given."]}, "run_times": {"this_property": ["Our DFT code, r²SCAN DFPT permittivity and Born charges with their ground state (6 atoms, 200 k-points, further k-points of its own for the field's response): 26 s on 4 vCPUs (AMD EPYC).", "Our DFT code, RPA@r²SCAN dielectric matrix at one q-point with its ground state (6 atoms, 9 k-points, 715 empty bands, 150 eV screening cutoff): 11 s on 4 vCPUs (AMD EPYC).", "Our DFT code, DD-RSH-CAM single point (6 atoms, 128 k-points): 29 s on 16 vCPUs (Intel Xeon).", "Our DFT code, r²SCAN single point (6 atoms, 128 k-points): 3 s on 4 vCPUs (AMD EPYC 9R14).", "Our DFT code, HSE06 single point (6 atoms, 128 k-points): 16 s on 16 vCPUs (AMD EPYC).", "Our DFT code, r²SCAN single point with band energies (6 atoms, 243 k-points, bands at 4 k-points): 7 s on 4 vCPUs (Intel Xeon).", "Our DFT code, r²SCAN DFPT Γ-point phonons, permittivity and Born charges with their ground state (6 atoms, 200 k-points, further k-points of its own for the field's response): 15 s on 16 vCPUs (AMD EPYC).", "pydefect, finite-size charge corrections, 10 runs: 2 s each on 4 vCPUs (AMD EPYC), summing to 20 s.", "Its runs, timed or not, include those on the perfect crystal, and the semilocal search for the defect's structures."]}}